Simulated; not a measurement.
{"formula": "Rb2BeMnS4", "space_group": "Fddd", "property": "orbital make-up of the electronic states", "method": {"name": "r²SCAN+rVV10, with Löwdin's projections of the states", "program": "our DFT code", "known_error": "In our tests on 61 crystals, our DFT code and VASP agreed within 0.05 eV on a centre and 1 point on a share nine times in ten, but another choice of orbitals often changes a share by 10 to 60% of itself, and typically moves a centre by 0.1 eV, or by 0.3 for an early metal's d and 0.7 for a metal's p."}, "notes": ["Our DFT code projects the states on free atoms' orbitals, made orthogonal by Löwdin's method, and our own script averages over energy, so counts and shares are approximate.", "A shell's centre is the mean energy of the middle 80% of its filled states, over all its element's atoms, and its marks are the means around their 10% and 90% points. Its count includes its share of the bonds, so a formally empty shell has one too.", "Energies are from the valence-band top, and states are counted down to −12 eV, or −17 for Rb 4p and S 3p. A shell may have gaps between its marks, so its centre is a mean and needn't be a level. Weight in a distant band can pull a mark far out, and the centre too.", "The shares of the highest filled and the lowest empty state are means over any states that are degenerate with them. Those within 0.3 eV can differ, since a flatter band nearby can outweigh that state.", "The rest of the states lies in shells that aren't named, such as most elements' outer s, or in no orbital, as between the atoms. Most metals' empty p shells aren't projected on, so their neighbours' counts and shares take in part of that weight.", "These states are calculated without spin–orbit coupling, which would split Rb 4p.", "The remaining notes are on the crystal's structure and ground state.", "Without a U, the gap in r²SCAN+rVV10 of a compound with moments on an open d shell can be several times too narrow.", "r²SCAN+rVV10 can choose the wrong magnetic order, or give one to a crystal that really has none."], "values": {"filled_shells": {"Rb 4p": {"electrons_per_atom": 6.0, "centre_eV": -10.61, "lower_mark_eV": -10.8, "upper_mark_eV": -10.5}, "Mn 3d": {"electrons_per_atom": 5.3, "centre_eV": -2.92, "lower_mark_eV": -4.4, "upper_mark_eV": -0.7}, "S 3p": {"electrons_per_atom": 4.8, "centre_eV": -2.39, "lower_mark_eV": -4.1, "upper_mark_eV": -0.7}}, "shares_within_0.3_eV_of_the_valence_band_top_percent": {"S 3p": 61, "Mn 3d": 33, "the rest": 6}, "shares_within_0.3_eV_of_the_conduction_band_bottom_percent": {"S 3p": 59, "Mn 3d": 34, "the rest": 7}, "shares_of_the_highest_filled_state_percent": {"S 3p": 62, "Mn 3d": 33, "the rest": 5}, "shares_of_the_lowest_empty_state_percent": {"S 3p": 53, "Mn 3d": 38, "the rest": 9}}, "structure": {"origin_choice": 2, "cell": {"a": 5.614, "b": 12.581, "c": 23.128}, "sites": [["Rb", "16g", 0.125, 0.125, 0.3023], ["Be", "8a", 0.125, 0.125, 0.125], ["Mn", "8b", 0.125, 0.125, 0.625], ["S", "32h", 0.1142, 0.2844, 0.4246]], "relaxed_in": "r²SCAN+rVV10", "starting_structure": "a calculated one from the Alexandria database"}, "ground_state": {"method": "r²SCAN+rVV10", "program": "our DFT code", "energy_above_hull_meV_per_atom": 68, "magnetic_order": "antiferromagnetic"}, "notes_on_the_results": {"notes": ["The highest energy at which Rb 4p holds most of the states is −10.41 eV, and the next band begins 5.30 eV above that."]}, "run_times": {"this_property": ["Our DFT code, r²SCAN+rVV10 single point with density of states (32 atoms, 45 k-points, 270-point k-mesh for the density of states, spin-polarised): 10 min on 16 vCPUs (Intel Xeon)."]}}